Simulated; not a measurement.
{"formula": "Pb4Ga4GeS12", "space_group": "P-42_1c", "property": "relaxed structure and ground state", "method": {"name": "BEEF-vdW", "program": "VASP 6.6.1", "in_general": "The crystal is relaxed with density functional theory in VASP, a plane-wave PAW code, using BEEF-vdW, a nonlocal van der Waals functional that was trained on molecules, solids and surfaces, with spin. DFT starts from a learned potential's guess (PET-MAD or PET-OMat) where that lies near the starting structure, and from the starting structure too where the guess goes far. A few collinear magnetic orders are tried wherever a moment survives, and the relaxation keeps the starting symmetry unless such an order lowers it. All this is at 0 K, for perfectly ordered crystals, without zero-point energy, spin–orbit coupling or a Hubbard U. VASP gives the energies, forces and stresses, and our own optimiser moves the atoms and the cell, with the stress corrected for the finite cutoff.", "caveats": ["Spin–orbit coupling, which is left out, may narrow this gap. In our tests on 186 insulators with lead, pooled over methods from PBE and r²SCAN to hybrids and G₀W₀, it took 0.3 eV off the gap in the median, and up to 1.4."]}, "structure": {"cell": {"a": 13.034, "c": 6.3}, "sites": [["Pb", "8e", 0.0053, 0.317, 0.4044], ["Ga", "8e", 0.1478, 0.7646, 0.9589], ["Ge", "2a", 0, 0, 0], ["S", "8e", 0.0206, 0.6411, 0.9643], ["S", "8e", 0.0921, 0.0969, 0.227], ["S", "8e", 0.1889, 0.793, 0.3126]], "relaxed_in": "BEEF-vdW", "starting_structure": "a measured one from the Crystallography Open Database", "before_relaxation": {"space_group": "P-42_1c", "cell": {"a": 12.673, "c": 6.128}, "sites": [["Pb", "8e", 0.0106, 0.3139, 0.4118], ["Ga", "8e", 0.1482, 0.7645, 0.9509], ["Ge", "2a", 0, 0, 0], ["S", "8e", 0.0176, 0.6401, 0.9641], ["S", "8e", 0.0933, 0.0957, 0.2388], ["S", "8e", 0.1912, 0.797, 0.3044]]}}, "values": {"volume_Å3_per_atom": 25.48, "density_g_per_cm3": 4.86, "formation_energy_eV_per_atom": -0.63, "band_gap_eV": 2.42, "least_direct_gap_eV": 2.54, "magnetic_order": "none"}, "measured": ["Measured at an unlisted temperature: a = 12.673 Å and c = 6.128 Å (Chen et al., Inorganic Chemistry, 2013; COD 4335589). The relaxed volume is 8.8% larger. In the measured cell, the relaxed fractional coordinates put every atom within 0.09 Å of its measured place."], "notes_on_the_results": {"notes": ["Relaxed Pb₄Ga₄GeS₁₂: space group P-42_1c, 42 atoms in the primitive cell, 25.48 Å³ per atom, 4.86 g/cm³", "Neighbours: Pb has 5 S at 2.85 to 3.28 Å [2 more S at 3.59 Å]. Ga has 4 S (1 at 2.30, 1 at 2.31 and 2 at 2.32 Å) [GaS₄ tetrahedron, angles 105 to 115°]. Ge has 4 S at 2.25 Å [GeS₄ tetrahedron, angles 101 to 114°]. S1 has 1 Ga at 2.31 Å and 3 Pb (1 at 2.85, 1 at 2.87 and 1 at 3.21 Å). S2 has 1 Ge at 2.25 Å, 1 Ga at 2.30 Å (Ge–S–Ga 106°) and 1 Pb at 3.28 Å. S3 has 2 Ga at 2.32 Å (110° apart) and 1 Pb at 2.97 Å. The shortest Pb–Ga distance is 3.56 Å, Ga–Ge 3.63 Å and Ga–Ga 3.81 Å.", "Formation energy: −0.630 eV per atom, from fcc Pb (space group Fm-3m), α-Ga (space group Cmce), Ge (space group Fd-3m) and orthorhombic S₈ (space group Fddd).", "Magnetism: no moments survive from a start with parallel spins.", "Band gap (BEEF-vdW): 2.42 eV, indirect, from M to A. The least direct gap is 2.54 eV, at A. Spin–orbit coupling, which is left out, may narrow this gap. In our tests on 186 insulators with lead, pooled over methods from PBE and r²SCAN to hybrids and G₀W₀, it took 0.3 eV off the gap in the median, and up to 1.4."]}, "run_times": {"this_calculation": ["The learned potential PET-MAD, first guess at the structure, which DFT may not use (42 atoms): 26 s on 4 vCPUs (AMD EPYC).", "VASP, BEEF-vdW single point, 2 runs (42 atoms): 3.3 min (4 k-points, spin-polarised, light settings) and 5.5 min (24 k-points) on 32 vCPUs.", "The learned potential PET-OMat, finite-difference Hessian to precondition DFT's relaxation (42 atoms): 11 s on 4 vCPUs (Intel Xeon).", "VASP, BEEF-vdW relaxation (42 atoms, 4 k-points, 3 steps): 8.3 min on 32 vCPUs (AMD EPYC).", "VASP, BEEF-vdW single point with band energies (42 atoms, 8 k-points, bands at 59 k-points): 22 min on 32 vCPUs (AMD EPYC).", "Together these used 21 vCPU-hours."]}}